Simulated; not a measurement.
{"formula": "Eu3Ag2", "space_group": "P4/mbm", "property": "Mössbauer parameters", "of": {"nucleus": "151Eu"}, "method": {"name": "r²SCAN", "program": "dft", "known_error": "In our tests its isomer shifts missed 26 measured ones by 1.3 mm/s on average, of a range of 14."}, "notes": ["The parameters are for atoms at rest. Velocities are for the γ ray of 21.54 keV. The coupling is eQVzz, for the ground level's tabulated quadrupole moment Q of +903 mb (Stone, IAEA, INDC(NDS)-0833, 2021). A site's number counts its element's sites in the structure's order.", "The isomer shift is against EuF₃, from the density at the nucleus by a straight line that is fitted to the measured shifts of 26 sites. It spreads the shifts of Eu(II) about half as widely again as they are measured. For Eu(III) it has held only in oxides and a fluoride. Beside Cl and Br, r²SCAN left that ion partly divalent, and its shift 4 mm/s too low. We haven't compared this nucleus's calculated couplings with measured ones.", "Spin–orbit coupling is left out, which can move the gradients at and beside Eu. In our tests it moved some heavy elements' by next to nothing, and Bi's in Bi₂Se₃ by over half.", "The gradients are those of the magnetic state, whose order, uneven filling of the orbitals or slight distortion can give a site a gradient or an asymmetry that the structure's symmetry forbids.", "In a metal, Eu that is really trivalent or of intermediate valence can come out too nearly divalent, with a shift that is several mm/s too low.", "The remaining notes are on the crystal's structure and ground state.", "r²SCAN puts Eu's filled 4f levels too high, which narrows the gap of a compound of divalent Eu or closes it, and its volume can be 5% too small.", "r²SCAN can choose the wrong magnetic order in a metal."], "caution": "The crystal's structure or ground state is in some doubt; see the notes after the results.", "values": {"sites": {"Eu1": {"isomer_shift_mm_per_s": -5.5, "quadrupole_coupling_mm_per_s": 4.74, "Vzz_1e21_V_per_m2": 3.78, "asymmetry": 0, "Vzz_axis": "along c"}, "Eu2": {"isomer_shift_mm_per_s": -6.9, "quadrupole_coupling_mm_per_s": 10.12, "Vzz_1e21_V_per_m2": 8.05, "asymmetry": 0.29, "Vzz_axis": "at right angles to c"}}, "mean_isomer_shift_mm_per_s": -6.4}, "structure": {"cell": {"a": 8.396, "c": 4.357}, "sites": [["Eu", "2a", 0, 0, 0], ["Eu", "4h", 0.1662, 0.6662, 0.5], ["Ag", "4g", 0.377, 0.877, 0]], "relaxed_in": "r²SCAN", "starting_structure": "a measured one from the Crystallography Open Database"}, "ground_state": {"method": "r²SCAN", "program": "dft", "energy_above_hull_meV_per_atom": 2, "magnetic_order": "ferromagnetic"}, "notes_on_the_results": {"notes": ["No hyperfine field is given, since in our tests at Eu and Gd its contact part was 3 to 8 times the whole measured field.", "The remaining notes are on the crystal's structure and ground state.", "Learned potentials relaxed some other structures of this formula and put them higher, and DFT didn't calculate them, so one may still be lower."]}, "run_times": {"this_property": ["r²SCAN single point with electric field gradients, 2 runs (10 atoms, spin-polarised): 96 s (648 k-points) and 1.9 min (1,274 k-points) on 16 vCPUs (AMD EPYC)."]}}